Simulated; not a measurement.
{"formula": "SrIn2SnBr6", "space_group": "R3", "property": "Bader charges", "method": {"name": "r²SCAN+rVV10, with Bader's analysis of the density", "program": "our DFT code", "known_error": "In our tests on over 100 crystals, our DFT code's and VASP's mean charges of an element differed by 0.01 e in the median, and by about 0.3 e at most, in perchlorates, where our DFT code's match a calculation with all the electrons."}, "notes": ["A Bader charge is not an oxidation state: in a salt it's usually smaller, and in an alloy it also counts how the atoms share the space.", "Our own script averages the atoms' charges, and gives any maximum of the density on a bond between two like atoms of a non-metal or metalloid to those atoms.", "The values leave out spin–orbit coupling.", "The remaining notes are on the crystal's structure and ground state.", "The gap of a halide in r²SCAN+rVV10 is typically 25 to 35% too narrow, by our tests."], "caution": "The crystal's structure or ground state is in some doubt; see the notes after the results.", "values": {"mean_charges_e": {"Sr": 1.59, "In": 0.74, "Sn": 1.23, "Br": -0.72}, "mean_basin_volumes_Å3": {"Sr": 20.0, "In": 35.0, "Sn": 25.0, "Br": 41.0}}, "structure": {"cell": {"a": 8.219, "c": 18.525}, "sites": [["Sr", "3a", 0, 0, 0], ["In", "3a", 0, 0, 0.2292], ["In", "3a", 0, 0, 0.7309], ["Sn", "3a", 0, 0, 0.5021], ["Br", "9b", 0.0387, 0.407, 0.7736], ["Br", "9b", 0.038, 0.6189, 0.2678]], "relaxed_in": "r²SCAN+rVV10", "starting_structure": "a calculated one from the Alexandria database"}, "ground_state": {"method": "r²SCAN+rVV10", "program": "our DFT code", "energy_above_hull_meV_per_atom": 78, "magnetic_order": "none"}, "notes_on_the_results": {"notes": ["The remaining notes are on the crystal's structure and ground state.", "The crystal's relaxation moved far from the starting structure."]}, "run_times": {"this_property": ["Our DFT code, r²SCAN+rVV10 single point with Bader charges (10 atoms, 5×5×5 k-mesh): 53 s on 4 vCPUs (Intel Xeon)."]}}